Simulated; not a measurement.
{"formula": "AuNpI5", "space_group": "C2/c", "property": "Mössbauer parameters", "of": {"nucleus": "197Au"}, "method": {"name": "r²SCAN+rVV10", "program": "dft", "known_error": "Those of linear gold(I) were 11 to 38% too small, and those of square-planar gold(III) up to 1.9 mm/s off, most of all where the measured one is near zero. These runs use the DFT code's usual PAW data, as the ground state did."}, "notes": ["The hyperfine field rests on the calculated magnetic order, leaves out its orbital and dipolar parts, which can be as large, and isn't given as a value. It has hardly been tested at this nucleus, and may be several times off.", "Spin–orbit coupling is left out, which can move the gradients at and beside Au, Np and I. In our tests it moved some heavy elements' by next to nothing, and Bi's in Bi₂Se₃ by over half.", "The gradients are those of the magnetic state, whose order, uneven filling of the orbitals or slight distortion can give a site a gradient or an asymmetry that the structure's symmetry forbids.", "The remaining notes are on the crystal's structure and ground state.", "A partly filled 5f shell has several states in r²SCAN, and a calculation can end in one that is up to 0.1 eV per atom above the lowest, with another gap and another ranking of the magnetic orders.", "The ground state's moments on neptunium are the spins alone, without the orbital moments that spin–orbit coupling brings. The real moments on neptunium, and their order, may be quite different, or they may vanish.", "r²SCAN puts the filled 5f levels of neptunium too high and the empty ones too low, so the real gap may be much wider than r²SCAN's, as it was by 1.5 to 2 eV in our tests of three dioxides.", "r²SCAN+rVV10 can choose the wrong magnetic order, or give one to a crystal that really has none."], "caution": "The crystal's structure or ground state is in some doubt; see the notes after the results.", "values": {"sites": {"Au": {"isomer_shift_mm_per_s": null, "quadrupole_splitting_mm_per_s": 3.45, "Vzz_1e21_V_per_m2": 31.0, "asymmetry": 0.55, "Vzz_axis": "at 89° to its shortest bond (to I)", "contact_hyperfine_field_T": null}}}, "structure": {"cell": {"a": 11.463, "b": 10.174, "c": 11.21, "beta": 117.37}, "sites": [["Au", "4e", 0, 0.5833, 0.25], ["Np", "4c", 0.25, 0.25, 0], ["I", "4e", 0, 0.8512, 0.25], ["I", "8f", 0.1201, 0.1981, 0.1653], ["I", "8f", 0.1722, 0.4641, 0.4737]], "relaxed_in": "r²SCAN+rVV10", "starting_structure": "a calculated one from the Alexandria database"}, "ground_state": {"method": "r²SCAN+rVV10", "program": "dft", "energy_above_hull_meV_per_atom": null, "magnetic_order": "antiferromagnetic"}, "notes_on_the_results": {"notes": ["The parameters are for atoms at rest. Velocities are for the γ ray of 77.3 keV. The splitting has the sign of eQVzz, for the ground level's tabulated quadrupole moment Q of +547 mb (Stone, IAEA, INDC(NDS)-0833, 2021).", "At Au the isomer shift comes out as −0.78 mm/s.", "At Au the calculation gives a contact hyperfine field of size 0.2 T.", "By Löwdin's projections in the DFT code, Au's d orbitals hold 9.76 electrons, and dxy + dx²−y² − (dxz + dyz)/2 − dz² is −0.10, with z along the axis of Vzz. These counts move charge from anions to cations, so they compare only between sites with like neighbours, and to about 0.03 electron. A positive imbalance makes Vzz more positive, but uneven p orbitals, which aren't counted, often outweigh it.", "The isomer shift is against a source in Pt, from the density at the nucleus by a straight line that is fitted to the measured shifts of 12 sites. It misses those by nearly a fifth of their range, so the shift isn't given as a value.", "The remaining notes are on the crystal's structure and ground state.", "The ground state's band edges weren't searched for again with spin–orbit coupling, so its gap with that may be too wide.", "We don't give the energy above the hull, which is in doubt."]}, "run_times": {"this_property": ["r²SCAN+rVV10 single point with electric field gradients (28 atoms, 36 k-points, spin-polarised): 88 s on 16 vCPUs (Intel Xeon).", "r²SCAN+rVV10 single point (28 atoms, 36 k-points, spin-polarised): 23 min on 16 vCPUs (Intel Xeon).", "Together these used 6.5 vCPU-hours."]}}